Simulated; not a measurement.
{"formula": "Ag2HgSnS4", "space_group": "I-42m", "property": "shifts of the vibrations at Γ with pressure", "method": {"name": "harmonic modes at Γ, from force constants by displacements in r²SCAN+rVV10, in cells with 1% less and more volume, with the shape and atoms relaxed", "program": "The DFT code, with our own scripts for the modes and their slopes", "known_error": "In our tests on 14 insulators without moments, half of 62 measured slopes, all under 10 cm⁻¹ per GPa, were met within 0.4, and nine in ten within 1.1."}, "notes": ["A Grüneisen parameter is −d ln ν/d ln V, and a slope is that times the frequency over the bulk modulus, both at zero pressure and 0 K.", "Under 50 cm⁻¹ neither a Grüneisen parameter nor a slope counts as a value, since a small error in the forces can change them much.", "In our tests, two codes' Grüneisen parameters differed by up to 0.15 for lines above 170 cm⁻¹, and mostly by up to 0.4 for those from 90 to 150, and none under 90 was compared. For a line near 90 cm⁻¹ that pressure softens fast, they were −5.9 and −4.4.", "Polar modes are taken at their transverse frequencies.", "The values leave out spin–orbit coupling.", "The remaining notes are on the crystal's structure and ground state.", "r²SCAN+rVV10 puts Cu's and Ag's filled d levels too high, so such a compound's gap is typically 0.6 to 1.1 eV too narrow, and can close."], "caution": "Some of these results are doubtful; see the notes after them.", "values": {"highest_mode_slope_cm-1_per_GPa": 7.1, "highest_mode_gruneisen_parameter": 1.27, "least_gruneisen_parameter_of_modes_from_50_cm-1": -0.2, "modes": [{"frequency_cm-1": 18, "symmetry": "E", "allowed_in": "Raman and infrared", "gruneisen_parameter": null, "slope_cm-1_per_GPa": null, "kinetic_energy_and_motion": "Ag 47%, Hg 43%"}, {"frequency_cm-1": 39, "symmetry": "B1", "allowed_in": "Raman", "gruneisen_parameter": null, "slope_cm-1_per_GPa": null, "kinetic_energy_and_motion": "Ag 90%"}, {"frequency_cm-1": 40, "symmetry": "B2", "allowed_in": "Raman and infrared", "gruneisen_parameter": null, "slope_cm-1_per_GPa": null, "kinetic_energy_and_motion": "Hg 59%, Sn 28%"}, {"frequency_cm-1": 56, "symmetry": "E", "allowed_in": "Raman and infrared", "gruneisen_parameter": -0.2, "slope_cm-1_per_GPa": -0.2, "kinetic_energy_and_motion": "Ag 71%, Sn 20%"}, {"frequency_cm-1": 108, "symmetry": "E", "allowed_in": "Raman and infrared", "gruneisen_parameter": 1.7, "slope_cm-1_per_GPa": 3.1, "kinetic_energy_and_motion": "Ag 33%, Sn 32%, Hg 22%"}, {"frequency_cm-1": 121, "symmetry": "B2", "allowed_in": "Raman and infrared", "gruneisen_parameter": 2.2, "slope_cm-1_per_GPa": 4.3, "kinetic_energy_and_motion": "Ag 62%, Sn 25%"}, {"frequency_cm-1": 197, "symmetry": "E", "allowed_in": "Raman and infrared", "gruneisen_parameter": 1.93, "slope_cm-1_per_GPa": 6.2, "kinetic_energy_and_motion": "S 78%; stretches Ag–S"}, {"frequency_cm-1": 232, "symmetry": "B2", "allowed_in": "Raman and infrared", "gruneisen_parameter": 1.59, "slope_cm-1_per_GPa": 6.0, "kinetic_energy_and_motion": "S 85%"}, {"frequency_cm-1": 234, "symmetry": "A2", "allowed_in": "neither Raman nor infrared", "gruneisen_parameter": 1.92, "slope_cm-1_per_GPa": 7.4, "kinetic_energy_and_motion": "S 100%; stretches Ag–S"}, {"frequency_cm-1": 238, "symmetry": "E", "allowed_in": "Raman and infrared", "gruneisen_parameter": 1.92, "slope_cm-1_per_GPa": 7.5, "kinetic_energy_and_motion": "S 92%"}, {"frequency_cm-1": 263, "symmetry": "B1", "allowed_in": "Raman", "gruneisen_parameter": 1.81, "slope_cm-1_per_GPa": 7.8, "kinetic_energy_and_motion": "S 90%; stretches Ag–S"}, {"frequency_cm-1": 265, "symmetry": "A1", "allowed_in": "Raman", "gruneisen_parameter": 1.52, "slope_cm-1_per_GPa": 6.6, "kinetic_energy_and_motion": "S 100%"}, {"frequency_cm-1": 324, "symmetry": "E", "allowed_in": "Raman and infrared", "gruneisen_parameter": 1.29, "slope_cm-1_per_GPa": 6.8, "kinetic_energy_and_motion": "S 81%, Sn 18%; stretches Sn–S"}, {"frequency_cm-1": 324, "symmetry": "A1", "allowed_in": "Raman", "gruneisen_parameter": 1.14, "slope_cm-1_per_GPa": 6.1, "kinetic_energy_and_motion": "S 100%; stretches Sn–S"}, {"frequency_cm-1": 341, "symmetry": "B2", "allowed_in": "Raman and infrared", "gruneisen_parameter": 1.27, "slope_cm-1_per_GPa": 7.1, "kinetic_energy_and_motion": "S 79%, Sn 21%; stretches Sn–S"}], "bulk_modulus_GPa": 61, "percent_change_of_axes_for_1_percent_of_volume": {"a": 0.36, "c": 0.28}}, "structure": {"cell": {"a": 5.719, "c": 11.889}, "sites": [["Ag", "4d", 0, 0.5, 0.25], ["Hg", "2a", 0, 0, 0], ["Sn", "2b", 0, 0, 0.5], ["S", "8i", 0.2385, 0.2385, 0.3772]], "relaxed_in": "r²SCAN+rVV10", "starting_structure": "a calculated one from the Alexandria database"}, "ground_state": {"method": "r²SCAN+rVV10", "program": "dft", "energy_above_hull_meV_per_atom": 21, "magnetic_order": "none"}, "notes_on_the_results": {"notes": ["The lowest frequency is too near zero to tell whether the crystal would distort, since for such a vibration a real one under 20 cm⁻¹ can't be told from an imaginary one.", "A separate calculation of its harmonic spectrum, by frozen waves, found no imaginary mode at its own wavevectors."]}, "run_times": {"this_property": ["r²SCAN+rVV10 relaxation in a fixed cell, 5 runs (8 atoms, 200 k-points): from 7 s (1 step) to 13 s (3 steps) on 16 vCPUs (AMD EPYC), summing to 44 s.", "r²SCAN+rVV10 finite-difference Γ-point phonons with their ground state, 4 runs (8 atoms): from 60 s (200 k-points) to 3.9 min (864 k-points) on 16 vCPUs (AMD EPYC), summing to 11 min.", "Together these used 3.0 vCPU-hours."]}}